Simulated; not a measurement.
{"formula": "Bi2Si3O9", "space_group": "P6_3/m", "property": "lattice thermal conductivity", "of": {"temperature_K": 300}, "method": {"name": "the phonons' Boltzmann equation with three-phonon, four-phonon and isotope scattering, and wave-like tunnelling between branches, on forces from r²SCAN", "program": "The DFT code, phono3py 4.13 and FourPhonon 1.3, with our own scripts for the force constants", "known_error": "In our test of r²SCAN near 300 K on 44 crystals that are bonded in three dimensions, it lay typically 13% above single crystals' measured values and 50% above polycrystals', and one in ten was off by a factor of 2."}, "notes": ["The crystal is taken as perfectly ordered, and any mixing of its elements on one kind of site, as in a solid solution, would usually lower the conductivity, and greatly if their masses differ widely.", "The conductivity is a mean over directions, for the perfect lattice as it is at 0 K, whether or not that survives to this temperature.", "The force constants were fitted to the forces in 50 randomly displaced supercells, with Born charges found by perturbation theory with r²SCAN.", "The strongest bonds set the cubic forces' share, which says little of a loosely held atom.", "The carriers' medians are weighted by the heat that each mode carries, and that of the free path needn't be the product of the other two. These medians follow whichever modes still carry the heat, so more scattering can raise them.", "Branches are counted from the lowest at each wavevector.", "The phonons' mesh has 245 wavevectors, and a listed mode's share of the heat is that of all its equivalent wavevectors together. The modes nearest Γ also stand for the longer waves that the mesh misses, so their shares, and those of the lowest frequencies, depend on the mesh.", "Tunnelling between branches is in the conductivity, and is left out of the shares of the heat and of the medians. Tunnelling isn't calculated again for any figure in grains, with one isotope or without four-phonon scattering.", "The grains' walls are taken to scatter every phonon.", "Wavevectors q are in the reciprocal axes of the conventional cell.", "The vibrations are calculated without spin–orbit coupling, which can shift them with such heavy atoms.", "The remaining notes are on the crystal's structure and ground state.", "With spin–orbit coupling a gap in r²SCAN is usually too narrow, so it needn't be nearer the real one than the gap without."], "values": {"conductivity_W_per_m_K": 2.7, "conductivity_by_axis_W_per_m_K": {"a": 2.8, "b": 2.8, "c": 2.5}, "isotopically_pure_conductivity_W_per_m_K": 2.7, "conductivity_in_100_nm_grains_W_per_m_K": 1.8, "lattice_thermal_diffusivity_mm2_per_s": 1.3, "isochoric_heat_capacity_MJ_per_m3_K": 2.04, "heat_carriers": {"median_free_path_nm": 54, "median_speed_km_per_s": 2.4, "median_lifetime_ps": 18, "percent_of_heat_capacity_that_carries_half_the_heat": 0.4}, "frequency_below_which_heat_is_carried_cm-1": {"50%": 39, "90%": 207}, "percent_of_heat_by_frequency_cm-1": {"0 to 50": 70, "50 to 100": 14, "100 to 150": 2, "150 to 200": 3, "200 to 250": 2, "250 to 300": 1, "300 to 350": 1, "350 to 400": 1, "over 400": 4}, "percent_of_heat_by_branch": {"1": 23, "2": 24, "3": 27, "4": 2, "5": 6, "6": 1, "7 to 84": 17}, "modes_that_carry_the_most_heat": [{"branch": 3, "at": "q = (1/7, 0, 0)", "equivalent_wavevectors": 6, "frequency_cm-1": 39, "speed_km_per_s": 4.5, "lifetime_ps": 25, "percent_of_heat": 10.3}, {"branch": 1, "at": "q = (1/7, 0, 1/5)", "equivalent_wavevectors": 12, "frequency_cm-1": 27, "speed_km_per_s": 2.4, "lifetime_ps": 38, "percent_of_heat": 7.5}, {"branch": 3, "at": "q = (1/7, 0, 1/5)", "equivalent_wavevectors": 12, "frequency_cm-1": 45, "speed_km_per_s": 3.5, "lifetime_ps": 18, "percent_of_heat": 7.3}, {"branch": 2, "at": "q = (1/7, 0, 0)", "equivalent_wavevectors": 6, "frequency_cm-1": 26, "speed_km_per_s": 3.0, "lifetime_ps": 37, "percent_of_heat": 7.0}, {"branch": 3, "at": "q = (0, 0, 1/5)", "equivalent_wavevectors": 2, "frequency_cm-1": 27, "speed_km_per_s": 3.6, "lifetime_ps": 77, "percent_of_heat": 6.4}, {"branch": 1, "at": "q = (1/7, 0, 0)", "equivalent_wavevectors": 6, "frequency_cm-1": 21, "speed_km_per_s": 2.4, "lifetime_ps": 43, "percent_of_heat": 5.2}, {"branch": 2, "at": "q = (1/7, 0, 1/5)", "equivalent_wavevectors": 12, "frequency_cm-1": 31, "speed_km_per_s": 2.6, "lifetime_ps": 19, "percent_of_heat": 4.3}, {"branch": 2, "at": "q = (0, 0, 1/5)", "equivalent_wavevectors": 2, "frequency_cm-1": 19, "speed_km_per_s": 2.7, "lifetime_ps": 48, "percent_of_heat": 2.3}], "heat_capacity_weighted_anharmonic_linewidth_percent_of_frequency": 2.3, "cubic_forces_at_classical_thermal_displacements_percent_of_harmonic": 13, "four_phonon_percent_of_heat_carrying_phonons_scattering": 13, "tunnelling_percent_of_conductivity": 11}, "structure": {"cell": {"a": 6.844, "c": 9.51}, "sites": [["Bi", "4f", "1/3", "2/3", 0.0252], ["Si", "6h", 0.2793, 0.0653, 0.25], ["O", "6h", 0.0565, 0.8102, 0.25], ["O", "12i", 0.0787, 0.6632, 0.6086]], "relaxed_in": "r²SCAN", "starting_structure": "a calculated one from the Materials Project"}, "ground_state": {"method": "r²SCAN", "program": "dft", "energy_above_hull_meV_per_atom": 3, "magnetic_order": "none"}, "notes_on_the_results": {"notes": ["The conductivity would be 17% higher without four-phonon scattering, and unchanged in the relaxation-time approximation.", "Our own correction for the longest sound waves, which phono3py's mesh samples poorly, gives 19% of the conductivity.", "A separate calculation of its harmonic spectrum, by frozen waves, found no imaginary mode at its own wavevectors.", "The remaining notes are on the crystal's structure and ground state.", "Without spin–orbit coupling, a wide gap in r²SCAN of an oxide of Bi is typically within about 10% of the measured edge of absorption."]}, "run_times": {"this_property": ["Drawing of randomly displaced supercells: 3 s on 4 vCPUs (AMD EPYC).", "r²SCAN single point, 44 runs: from 9 s (140 atoms, 1 k-point) to 35 s (140 atoms, 6 k-points) on 16 vCPUs (AMD EPYC), summing to 11 min.", "r²SCAN single point, 10 runs: from 13 s (84 atoms, 1 k-point) to 23 s (84 atoms, 2 k-points) on 4 vCPUs, summing to 2.9 min.", "r²SCAN DFPT permittivity and Born charges with their ground state (28 atoms, 48 k-points, 48-point k-mesh for the density and further k-points of its own for the field's response): 19 s on 16 vCPUs (AMD EPYC).", "phono3py and FourPhonon, phonon Boltzmann transport with three-phonon scattering and randomly sampled four-phonon processes, after a fit of force constants to given forces (28 atoms, 245 three-phonon q-points): 3.8 min on 16 vCPUs (Intel Xeon).", "Together these used 4.2 vCPU-hours."]}}